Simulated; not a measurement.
{"formula": "Na2MnNp2S6", "space_group": "C2/m", "property": "Bader charges", "method": {"name": "r²SCAN, with Bader's analysis of the density", "program": "our DFT code", "known_error": "In our tests on over 100 crystals, our DFT code's and VASP's mean charges of an element differed by 0.01 e in the median, and by about 0.3 e at most, in perchlorates, where our DFT code's match a calculation with all the electrons."}, "notes": ["A Bader charge is not an oxidation state: in a salt it's usually smaller, and in an alloy it also counts how the atoms share the space.", "Our own script averages the atoms' charges, and gives any maximum of the density on a bond between two like atoms of a non-metal or metalloid to those atoms.", "The values leave out spin–orbit coupling.", "The remaining notes are on the crystal's structure and ground state.", "A partly filled 5f shell has several states in r²SCAN, and a calculation can end in one that is up to 0.1 eV per atom above the lowest, with another gap and another ranking of the magnetic orders.", "The ground state's moments on neptunium are the spins alone, without the orbital moments that spin–orbit coupling brings. The real moments on neptunium, and their order, may be quite different, or they may vanish.", "r²SCAN puts the filled 5f levels of neptunium too high and the empty ones too low, so the real gap may be much wider than r²SCAN's.", "r²SCAN can choose the wrong magnetic order, or give one to a crystal that really has none."], "values": {"mean_charges_e": {"Na": 0.87, "Mn": 1.29, "Np": 2.05, "S": -1.19}, "mean_basin_volumes_Å3": {"Na": 9.6, "Mn": 12.4, "Np": 18.9, "S": 32.3}}, "structure": {"cell": {"a": 6.758, "b": 11.804, "c": 7.004, "beta": 108.09}, "sites": [["Na", "4g", 0, 0.1639, 0], ["Mn", "2c", 0, 0, 0.5], ["Np", "4h", 0, 0.335, 0.5], ["S", "4i", 0.2467, 0, 0.2857], ["S", "8j", 0.2361, 0.169, 0.7203]], "relaxed_in": "r²SCAN", "starting_structure": "a calculated one from the Alexandria database"}, "ground_state": {"method": "r²SCAN", "program": "our DFT code", "energy_above_hull_meV_per_atom": 41, "magnetic_order": "antiferromagnetic"}, "run_times": {"this_property": ["Our DFT code, r²SCAN single point with Bader charges (22 atoms, 90 k-points, spin-polarised): 21 min on 16 vCPUs (Intel Xeon)."]}}